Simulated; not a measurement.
{"formula": "Ti4CrGe3", "space_group": "I4/mcm", "property": "orbital make-up of the electronic states", "method": {"name": "r²SCAN, with Löwdin's projections of the states", "program": "our DFT code", "known_error": "In our tests on 61 crystals, our DFT code and VASP agreed within 0.05 eV on a centre and 1 point on a share nine times in ten, but another choice of orbitals often changes a share by 10 to 60% of itself, and typically moves a centre by 0.1 eV, or by 0.3 for an early metal's d and 0.7 for a metal's p."}, "notes": ["Our DFT code projects the states on free atoms' orbitals, made orthogonal by Löwdin's method, and our own script averages over energy, so counts and shares are approximate.", "A shell's centre is the mean energy of the middle 80% of its filled states, over all its element's atoms, and its marks are the means around their 10% and 90% points. Its count includes its share of the bonds, so a formally empty shell has one too.", "Energies are from the Fermi level, and states are counted down to −17 eV. A shell may have gaps between its marks, so its centre is a mean and needn't be a level. Weight in a distant band can pull a mark far out, and the centre too.", "Densities of states are of both spins, and are converged to about 5%, except beside narrow peaks and in dips. Those at the Fermi level are averaged over about 0.1 eV, so beside a steep edge they take in its tail.", "The rest of the states lies in shells that aren't named, such as most elements' outer s, or in no orbital, as between the atoms. Most metals' empty p shells aren't projected on, so their neighbours' counts and shares take in part of that weight.", "The remaining notes are on the crystal's structure and ground state.", "r²SCAN puts the magnetic metals Cr, Fe and Co too low in energy beside many of their compounds, so one that has been made can seem unstable, most of all where that element is among its competing phases.", "r²SCAN can give a metal moments that are too large, or that the real one lacks, and can choose the wrong order."], "values": {"filled_shells": {"Ti 3d": {"electrons_per_atom": 3.0, "centre_eV": -1.61, "lower_mark_eV": -4.9, "upper_mark_eV": -0.3}, "Cr 3d": {"electrons_per_atom": 5.1, "centre_eV": -2.21, "lower_mark_eV": -4.0, "upper_mark_eV": -0.7}, "Ge 4s": {"electrons_per_atom": 1.4, "centre_eV": -9.28, "lower_mark_eV": -11.2, "upper_mark_eV": -5.6}, "Ge 4p": {"electrons_per_atom": 3.2, "centre_eV": -3.34, "lower_mark_eV": -5.9, "upper_mark_eV": -1.6}}, "states_at_the_fermi_level_per_eV_per_atom": 0.56, "mean_states_per_eV_per_atom_in_ranges_from_the_fermi_level": {"−1.5 to 0 eV": 0.75, "−0.3 to 0 eV": 0.69, "0 to 0.3 eV": 0.66, "0 to 1.5 eV": 0.77}, "shares_at_the_fermi_level_percent": {"Ti 3d": 77, "Cr 3d": 13, "Ge 4p": 5, "Ge 4s": 1, "the rest": 5}, "states_at_the_fermi_level_per_eV_per_atom_of_its_element": {"Ti 3d": 0.85, "Cr 3d": 0.58, "Ge 4s": 0.009, "Ge 4p": 0.07}}, "structure": {"cell": {"a": 9.926, "c": 4.995}, "sites": [["Ti", "16k", 0.0803, 0.2208, 0], ["Cr", "4b", 0, 0.5, 0.25], ["Ge", "4a", 0, 0, 0.25], ["Ge", "8h", 0.1582, 0.6582, 0]], "relaxed_in": "r²SCAN", "starting_structure": "a calculated one from the Alexandria database"}, "ground_state": {"method": "r²SCAN", "program": "our DFT code", "energy_above_hull_meV_per_atom": 21, "magnetic_order": "antiferromagnetic"}, "notes_on_the_results": {"notes": ["Within 1.5 eV of the Fermi level the density of states, per eV and atom and averaged over about 0.1 eV, is highest (1.26) at −0.55 eV. It stays above half of that from −0.72 to −0.12 eV. Within 1.5 eV of the Fermi level it is lowest (0.39) at −0.90 eV."]}, "run_times": {"this_property": ["Our DFT code, r²SCAN single point with density of states (32 atoms, 192 k-points, 980-point k-mesh for the density of states, spin-polarised): 4.0 min on 16 vCPUs (AMD EPYC)."]}}